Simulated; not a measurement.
{"formula": "Al4SbAs3", "space_group": "P-43m", "property": "point defect", "of": {"defect": "As vacancy"}, "method": {"name": "DD-RSH-CAM supercell at one k-point, with the atoms held where r²SCAN+rVV10 left them after a search in PBEsol, and corrected for its size", "program": "Our DFT code for the hybrid's energies, with VASP 6.6.1 for the search and the defect's orbitals, our DFT code for the band gap and the permittivities, and pydefect 0.10.1 for the correction", "known_error": "Seven anion vacancies' levels were 0.2 eV from measured ones on average. Those checks against measurement, and any on this hybrid's levels in the notes, took its energies from VASP, and weren't repeated with our DFT code's, which are used here."}, "notes": ["Charges from +3 to −3 were calculated, in a supercell of 48 atoms whose images lie 10.0 Å apart. There, at one mean-value k-point, away from Γ, VASP relaxed 19 defect structures with PBEsol, and then, with r²SCAN+rVV10, the best at each charge that the defect held. A relaxation stops, often at its first step in the second functional, once it is predicted to gain under 4 meV more in the first or 8 meV in the second, and that gain is counted. One that runs out of steps may have up to 50 meV left. The size correction (after Kumagai and Oba) uses a static permittivity of 10.7.", "The remaining notes are on the crystal's structure and ground state.", "Without spin–orbit coupling, a narrow gap in r²SCAN+rVV10 of a compound of Sb, Te, Hg or Tl can be too wide as well as too narrow.", "With spin–orbit coupling a gap in r²SCAN+rVV10 is usually too narrow, so it needn't be nearer the real one than the gap without."], "caution": "Some of these results are doubtful; see the notes after them.", "structure": {"cell": {"a": 5.79}, "sites": [["Al", "4e", 0.2591, 0.2591, 0.2591], ["Sb", "1a", 0, 0, 0], ["As", "3c", 0, 0.5, 0.5]], "relaxed_in": "r²SCAN+rVV10", "starting_structure": "an ordered model of a disordered alloy, made by putting other elements into a structure from the Materials Project or the Crystallography Open Database and relaxing it with the learned potential PET-OMat"}, "values": {"host_band_gap_eV": 1.48, "stable_charges": [3, 1, -1], "transition_levels": [{"charges": "+3/+1", "above_valence_band_eV": 0.12, "below_conduction_band_eV": 1.35}, {"charges": "+1/-1", "above_valence_band_eV": 0.75, "below_conduction_band_eV": 0.73}]}, "ground_state": {"method": "r²SCAN+rVV10", "program": "our DFT code", "energy_above_hull_meV_per_atom": 30, "magnetic_order": "none"}, "notes_on_the_results": {"notes": ["VASP then ran DD-RSH-CAM on five of the defect's structures and on the perfect cell, with the atoms held. Those are the states that were stable in r²SCAN or might become so, and the hybrid hasn't tested any other charge. The valence-band top is the perfect cell's highest level, moved by r²SCAN's step from its k-point to the true top, and the gap of 1.5 eV is DD-RSH-CAM's by our DFT code. These values leave out spin–orbit coupling, which narrows the ground state's gap by 0.14 eV. DD-RSH-CAM's share of exact exchange falls from 100% at short range to 11% at long range, which is the inverse of the crystal's electronic permittivity, and is half way between at 0.4 Å. Our DFT code then ran each of VASP's DD-RSH-CAM supercells again, with its own PAW files, starting from VASP's spins, and sought no other spin. The hybrid's energies and forces, the potentials for its size corrections and the perfect cell's levels are all our DFT code's. VASP's runs give only the shapes and heights of the defect's orbitals, which decide whether a state counts, and the atoms' shares of the spin.", "As the Fermi level rises through the gap, the defect's charge goes from +3 to +1, then −1. (+3/+1) lies 0.12 eV above the valence-band top and 1.35 eV below the conduction-band bottom. It takes more than one electron at once (negative U), and there the charge +2 lies 0.25 eV higher. (+1/−1) lies 0.75 eV above the valence-band top and 0.73 eV below the conduction-band bottom. It takes more than one electron at once (negative U), and there the charge 0 lies 0.21 eV higher.", "Counting from the valence-band top, the study from r²SCAN+rVV10's energies, in HSE06's gap of 1.4 eV, has (+1/−1) at 0.64 eV. That puts (+1/−1) 0.72 eV below HSE06's conduction-band bottom.", "At a charge of +3, its 4 nearest Al (at first 2.48 Å away) move about 0.6 Å outwards. At a charge of +1, its 4 nearest Al (at first 2.48 Å away) move by up to 0.6 Å outwards and 0.3 Å inwards. At a charge of −1, its 4 nearest Al (at first 2.48 Å away) move about 0.3 Å inwards.", "That near the valence-band top, and at so high a charge, (+3/+1) may not lie in the gap at all, given the error of the correction for the cell's size."]}, "run_times": {"this_property": ["Our DFT code, r²SCAN DFPT permittivity and Born charges with their ground state (8 atoms, 108 k-points, 500-point k-mesh for the density and further k-points of its own for the field's response): 38 s on 4 vCPUs (AMD EPYC).", "Our DFT code, RPA@r²SCAN dielectric matrix at one q-point with its ground state (8 atoms, 4 k-points, 810 empty bands, 150 eV screening cutoff): 8 s on 16 vCPUs (AMD EPYC).", "Our DFT code, DD-RSH-CAM single point (8 atoms, 5×5×5 k-mesh): 26 s on 16 vCPUs (AMD EPYC).", "Our DFT code, DD-RSH-CAM's screened stand-in single point with band energies (8 atoms, 5×5×5 k-mesh, bands at 1 k-point): 26 s on 16 vCPUs (AMD EPYC).", "Our DFT code, r²SCAN single point, 2 runs (8 atoms): 7 s (54 k-points) and 8 s (256 k-points) on 4 vCPUs (AMD EPYC).", "Our DFT code, r²SCAN single point with band energies, 3 runs (8 atoms): from 5 s (54 k-points, bands at 2 k-points) to 8 s (54 k-points, bands at 19 k-points) on 4 vCPUs (AMD EPYC), summing to 19 s.", "Our DFT code, HSE06 single point with band energies (8 atoms, 5×5×5 k-mesh, bands at 1 k-point): 29 s on 16 vCPUs (AMD EPYC).", "Our DFT code, r²SCAN DFPT Γ-point phonons, permittivity and Born charges with their ground state (8 atoms, 108 k-points, 500-point k-mesh for the density and further k-points of its own for the field's response): 20 s on 16 vCPUs (AMD EPYC).", "pydefect, finite-size charge corrections, 30 runs: 2 to 4 s each on 4 vCPUs, summing to 65 s.", "Our DFT code, DD-RSH-CAM single point of a supercell, 6 runs (1 k-point): from 98 s to 3.2 min (both of those: 47 atoms, spin-polarised) on 4 vCPUs (Intel Xeon), summing to 14 min.", "Its runs, timed or not, include those on the perfect crystal, and the semilocal search for the defect's structures."]}}